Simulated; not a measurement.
{"formula": "HfCuGe", "space_group": "I4/mmm", "property": "orbital make-up of the electronic states", "method": {"name": "r²SCAN, with Löwdin's projections of the states", "program": "our DFT code", "known_error": "In our tests on 61 crystals, our DFT code and VASP agreed within 0.05 eV on a centre and 1 point on a share nine times in ten, but another choice of orbitals often changes a share by 10 to 60% of itself, and typically moves a centre by 0.1 eV, or by 0.3 for an early metal's d and 0.7 for a metal's p."}, "notes": ["Our DFT code projects the states on free atoms' orbitals, made orthogonal by Löwdin's method, and our own script averages over energy, so counts and shares are approximate.", "A shell's centre is the mean energy of the middle 80% of its filled states, over all its element's atoms, and its marks are the means around their 10% and 90% points. Its count includes its share of the bonds, so a formally empty shell has one too.", "Energies are from the Fermi level, and states are counted down to −12 eV, or −17 for Hf 5d, Ge 4s and Ge 4p. A shell may have gaps between its marks, so its centre is a mean and needn't be a level. Weight in a distant band can pull a mark far out, and the centre too.", "Densities of states are of both spins, and are converged to about 5%, except beside narrow peaks and in dips. Those at the Fermi level are averaged over about 0.1 eV, so beside a steep edge they take in its tail.", "The rest of the states lies in shells that aren't named, such as most elements' outer s, or in no orbital, as between the atoms. Most metals' empty p shells aren't projected on, so their neighbours' counts and shares take in part of that weight.", "These states are calculated without spin–orbit coupling, which would split Hf 5d."], "structure": {"cell": {"a": 3.766, "c": 13.451}, "sites": [["Hf", "4e", 0, 0, 0.1692], ["Cu", "4c", 0, 0.5, 0], ["Ge", "4e", 0, 0, 0.3729]], "relaxed_in": "r²SCAN", "starting_structure": "a calculated one from the Materials Project"}, "values": {"filled_shells": {"Hf 5d": {"electrons_per_atom": 3.2, "centre_eV": -2.43, "lower_mark_eV": -7.0, "upper_mark_eV": -0.5}, "Cu 3d": {"electrons_per_atom": 9.7, "centre_eV": -3.4, "lower_mark_eV": -4.5, "upper_mark_eV": -2.1}, "Ge 4s": {"electrons_per_atom": 1.3, "centre_eV": -9.42, "lower_mark_eV": -10.9, "upper_mark_eV": -4.9}, "Ge 4p": {"electrons_per_atom": 3.2, "centre_eV": -3.53, "lower_mark_eV": -6.1, "upper_mark_eV": -1.2}}, "states_at_the_fermi_level_per_eV_per_atom": 0.24, "mean_states_per_eV_per_atom_in_ranges_from_the_fermi_level": {"−1.5 to 0 eV": 0.52, "−0.3 to 0 eV": 0.29, "0 to 0.3 eV": 0.24, "0 to 1.5 eV": 0.26}, "shares_at_the_fermi_level_percent": {"Hf 5d": 60, "Ge 4p": 16, "Cu 3d": 11, "Ge 4s": 2, "the rest": 11}, "states_at_the_fermi_level_per_eV_per_atom_of_its_element": {"Hf 5d": 0.44, "Cu 3d": 0.082, "Ge 4s": 0.011, "Ge 4p": 0.11}}, "ground_state": {"method": "r²SCAN", "program": "our DFT code", "energy_above_hull_meV_per_atom": 0, "magnetic_order": "none"}, "notes_on_the_results": {"notes": ["Within 1.5 eV of the Fermi level the density of states, per eV and atom and averaged over about 0.1 eV, is highest (0.78) at the lower end of that range. Within 1.5 eV of the Fermi level it is lowest (0.23) at +0.90 eV."]}, "run_times": {"this_property": ["Our DFT code, r²SCAN single point with density of states (6 atoms, 10×10×10 k-mesh, 18×18×18 k-mesh for the density of states): 37 s on 16 vCPUs (Intel Xeon)."]}}